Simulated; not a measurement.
{"formula": "La2MgIr3Sb4", "space_group": "P-4m2", "property": "Mössbauer parameters", "of": {"nucleus": "121Sb"}, "method": {"name": "r²SCAN", "program": "dft", "known_error": "In our tests its isomer shifts missed 16 measured ones by 0.5 mm/s on average, and its quadrupole couplings missed 83 measured ones of various elements, three of them Sb's, by 10% in the median."}, "notes": ["The parameters are for atoms at rest. Velocities are for the γ ray of 37.13 keV. The coupling is eQVzz, for the ground level's tabulated quadrupole moment Q of −543 mb (Stone, IAEA, INDC(NDS)-0833, 2021). A site's number counts its element's sites in the structure's order.", "The isomer shift is against InSb, from the density at the nucleus by a straight line that is fitted to the measured shifts of 16 sites. In our tests that line put InSb itself at +0.47 mm/s, and not at zero. How well it ranks similar crystals hasn't been tested.", "Spin–orbit coupling is left out, which can move the gradients at and beside Ir and Sb. In our tests it moved some heavy elements' by next to nothing, and Bi's in Bi₂Se₃ by over half."], "values": {"sites": {"Sb1": {"isomer_shift_mm_per_s": 1.78, "quadrupole_coupling_mm_per_s": 5.08, "Vzz_1e21_V_per_m2": -11.6, "asymmetry": 0, "Vzz_axis": "along c"}, "Sb2": {"isomer_shift_mm_per_s": 2.01, "quadrupole_coupling_mm_per_s": 4.93, "Vzz_1e21_V_per_m2": -11.2, "asymmetry": 0, "Vzz_axis": "along c"}, "Sb3": {"isomer_shift_mm_per_s": 2.14, "quadrupole_coupling_mm_per_s": 2.45, "Vzz_1e21_V_per_m2": -5.59, "asymmetry": 0.71, "Vzz_axis": "at right angles to c"}}, "mean_isomer_shift_mm_per_s": 2.02}, "structure": {"cell": {"a": 4.563, "c": 10.902}, "sites": [["La", "2g", 0, 0.5, 0.2569], ["Mg", "1a", 0, 0, 0], ["Ir", "1b", 0.5, 0.5, 0], ["Ir", "2g", 0, 0.5, 0.6174], ["Sb", "1c", 0.5, 0.5, 0.5], ["Sb", "1d", 0, 0, 0.5], ["Sb", "2g", 0, 0.5, 0.8579]], "relaxed_in": "r²SCAN", "starting_structure": "a calculated one from the Alexandria database"}, "ground_state": {"method": "r²SCAN", "program": "dft", "energy_above_hull_meV_per_atom": 71, "magnetic_order": "none"}, "notes_on_the_results": {"notes": ["By Löwdin's projections, Sb1's valence shell holds 1.54 s and 3.33 p electrons, of which the p orbital along the axis of Vzz holds 1.22 electrons, and the two across it 1.05 each on average; Sb2's valence shell holds 1.53 s and 3.33 p electrons, of which the p orbital along the axis of Vzz holds 1.22 electrons, and the two across it 1.06 each on average; Sb3's valence shell holds 1.58 s and 3.86 p electrons, of which the p orbital along the axis of Vzz holds 1.37 electrons, and the two across it 1.25 each on average. These counts move charge from anions to cations, so they compare only between sites with like neighbours, and to about 0.03 electron. In our tests an imbalance of under 0.2 electron followed the gradient poorly. In a few test crystals an s electron was worth about −19 mm/s of shift, and a p electron +1."]}, "run_times": {"this_property": ["r²SCAN single point with electric field gradients (10 atoms, 1,690 k-points): 34 s on 16 vCPUs (AMD EPYC).", "r²SCAN single point with electric field gradients (10 atoms, 784 k-points): 40 s on 4 vCPUs (AMD EPYC).", "r²SCAN single point (10 atoms, 384 k-points): 34 s on 4 vCPUs (AMD EPYC).", "Together these used 14 vCPU-minutes."]}}